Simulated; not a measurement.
{"formula": "Ta3FeB7", "space_group": "Cmcm", "property": "orbital make-up of the electronic states", "method": {"name": "r²SCAN, with Löwdin's projections of the states", "program": "our DFT code", "known_error": "In our tests on 61 crystals, our DFT code and VASP agreed within 0.05 eV on a centre and 1 point on a share nine times in ten, but another choice of orbitals often changes a share by 10 to 60% of itself, and typically moves a centre by 0.1 eV, or by 0.3 for an early metal's d and 0.7 for a metal's p."}, "notes": ["Our DFT code projects the states on free atoms' orbitals, made orthogonal by Löwdin's method, and our own script averages over energy, so counts and shares are approximate.", "A shell's centre is the mean energy of the middle 80% of its filled states, over all its element's atoms, and its marks are the means around their 10% and 90% points. Its count includes its share of the bonds, so a formally empty shell has one too.", "Energies are from the Fermi level, and states are counted down to −12 eV, or −17 for Ta 5d and B 2p. A shell may have gaps between its marks, so its centre is a mean and needn't be a level. Weight in a distant band can pull a mark far out, and the centre too.", "Densities of states are of both spins, and are converged to about 5%, except beside narrow peaks and in dips. Those at the Fermi level are averaged over about 0.1 eV, so beside a steep edge they take in its tail.", "The rest of the states lies in shells that aren't named, such as most elements' outer s, or in no orbital, as between the atoms. Most metals' empty p shells aren't projected on, so their neighbours' counts and shares take in part of that weight.", "These states are calculated without spin–orbit coupling, which would split Ta 5d.", "The remaining notes are on the crystal's structure and ground state.", "r²SCAN puts the magnetic metals Cr, Fe and Co too low in energy beside many of their compounds, so one that has been made can seem unstable, most of all where that element is among its competing phases."], "structure": {"cell": {"a": 3.158, "b": 14.24, "c": 8.74}, "sites": [["Ta", "4c", 0, 0.2494, 0.25], ["Ta", "8f", 0, 0.1071, 0.5543], ["Fe", "4c", 0, 0.0493, 0.25], ["B", "4c", 0, 0.4317, 0.25], ["B", "8f", 0, 0.2728, 0.5337], ["B", "8f", 0, 0.368, 0.6513], ["B", "8f", 0, 0.4853, 0.5944]], "relaxed_in": "r²SCAN", "starting_structure": "a calculated one from the Alexandria database"}, "values": {"filled_shells": {"Ta 5d": {"electrons_per_atom": 3.9, "centre_eV": -4.68, "lower_mark_eV": -10.0, "upper_mark_eV": -1.1}, "Fe 3d": {"electrons_per_atom": 6.9, "centre_eV": -2.71, "lower_mark_eV": -6.0, "upper_mark_eV": -0.7}, "B 2p": {"electrons_per_atom": 2.6, "centre_eV": -6.5, "lower_mark_eV": -11.4, "upper_mark_eV": -3.2}}, "states_at_the_fermi_level_per_eV_per_atom": 0.22, "mean_states_per_eV_per_atom_in_ranges_from_the_fermi_level": {"−1.5 to 0 eV": 0.29, "−0.3 to 0 eV": 0.2, "0 to 0.3 eV": 0.27, "0 to 1.5 eV": 0.35}, "shares_at_the_fermi_level_percent": {"Ta 5d": 42, "Fe 3d": 31, "B 2p": 23, "the rest": 4}, "states_at_the_fermi_level_per_eV_per_atom_of_its_element": {"Ta 5d": 0.35, "Fe 3d": 0.77, "B 2p": 0.081}}, "ground_state": {"method": "r²SCAN", "program": "our DFT code", "energy_above_hull_meV_per_atom": 51, "magnetic_order": "none"}, "notes_on_the_results": {"notes": ["Within 1.5 eV of the Fermi level the density of states, per eV and atom and averaged over about 0.1 eV, is highest (0.49) at the lower end of that range. Within 1.5 eV of the Fermi level it is lowest (0.19) at −0.25 eV."]}, "run_times": {"this_property": ["Our DFT code, r²SCAN single point with density of states (22 atoms, 576 k-points, 3,528-point k-mesh for the density of states): 77 s on 16 vCPUs (AMD EPYC)."]}}